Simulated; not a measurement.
{"formula": "Mg9In2Al", "space_group": "P4/mmm", "property": "plasma frequency and Fermi velocity", "method": {"name": "r²SCAN", "program": "The DFT code and BoltzTraP2 26.3.1", "known_error": "In our tests on 28 metals, its plasma frequencies missed the measured ones by 13% in the median and were mostly too high, most of all in the magnets Fe and FeSn, at 1.7 and 2.6 times the measured."}, "notes": ["BoltzTraP2 interpolated the bands from 9460 irreducible k-points. The sums over the Fermi surface are at 300 K, without spin–orbit coupling. The plasma frequency is Drude's, unscreened. All electrons are taken to have one mean free path λ, which isn't calculated. Correlations that make electrons heavier are left out."], "values": {"plasma_frequency_eV": 7.44, "rms_fermi_velocity_1e5_m_per_s": 11.0, "resistivity_times_mean_free_path_1e-16_ohm_m2": 10.1, "lowest_plasma_frequency_eV": 7.1, "highest_plasma_frequency_eV": 7.61, "resistivity_times_mean_free_path_along_best_axis_1e-16_ohm_m2": 9.74, "resistivity_times_mean_free_path_along_worst_axis_1e-16_ohm_m2": 11.0}, "structure": {"cell": {"a": 4.423, "c": 13.31}, "sites": [["Mg", "1a", 0, 0, 0], ["Mg", "2e", 0, 0.5, 0.5], ["Mg", "2g", 0, 0, 0.3308], ["Mg", "4i", 0, 0.5, 0.1605], ["In", "2h", 0.5, 0.5, 0.331], ["Al", "1c", 0.5, 0.5, 0]], "relaxed_in": "r²SCAN", "starting_structure": "a calculated one from the Alexandria database"}, "ground_state": {"method": "r²SCAN", "program": "dft", "energy_above_hull_meV_per_atom": 9, "magnetic_order": "none"}, "notes_on_the_results": {"notes": ["The plasma frequency is 7.61 eV in the ab plane and 7.10 along c, with a root mean square of 7.44. On their own k-mesh, these sums have 0.38 states per eV and atom at the Fermi level.", "The resistivity times λ is 9.74 × 10⁻¹⁶ Ω m² in the ab plane and 11.0 along c, with a harmonic mean of 10.1."]}, "run_times": {"this_property": ["r²SCAN single point with band energies, 18 runs (12 atoms, 243 k-points): from 8 s (bands at 44 k-points) to 51 s (bands at 1,892 k-points) on 16 vCPUs (AMD EPYC), summing to 7.3 min.", "BoltzTraP2, band interpolation and Boltzmann transport, 5 runs (12 atoms): from 15 s (11 bands, 44 irreducible k-points) to 37 s (12 bands, 1,320 irreducible k-points) on 4 vCPUs (AMD EPYC), summing to 1.9 min.", "BoltzTraP2, band interpolation and Boltzmann transport, 2 runs (12 atoms, 12 bands): 85 s (3,542 irreducible k-points) and 8.8 min (9,460 irreducible k-points) on 32 vCPUs.", "Together these used 7.5 vCPU-hours."]}}